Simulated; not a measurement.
{"formula": "Rb2PbUSe4", "space_group": "P2/m", "property": "magnetic ordering temperature, exchange couplings and magnons", "method": {"name": "r²SCAN+rVV10 fit to collinear orders' energies, with a classical Monte Carlo", "program": "The DFT code and UppASD 6.0.2", "known_error": "Our tests had too few crystals with such spins to give its error."}, "notes": ["These values belong to the calculated collinear order, which may well not be the real one, and another order would have others.", "The couplings are from the energies of collinear orders, with the relaxed crystal held. 16 runs were made, in cells of up to 32 atoms. The k-meshes have 18 to 48 points.", "The Curie–Weiss temperature is much rougher than an ordering temperature, and can have the wrong sign where couplings compete.", "With the same couplings, quantum spins S would have mean-field and Curie–Weiss temperatures (S + 1)/S times as large as these classical ones.", "The remaining notes are on the crystal's structure and ground state.", "A partly filled 5f shell has several states in r²SCAN, and a calculation can end in one that is up to 0.1 eV per atom above the lowest, with another gap and another ranking of the magnetic orders.", "The ground state's moments on uranium are the spins alone, without the orbital moments that spin–orbit coupling brings. The real moments on uranium, and their order, may be quite different, or they may vanish.", "r²SCAN puts the filled 5f levels of uranium too high and the empty ones too low, so the real gap may be much wider than r²SCAN's.", "r²SCAN+rVV10 can choose the wrong magnetic order, or give one to a crystal that really has none."], "caution": "Some of these results are doubtful; see the notes after them.", "values": {"neel_temperature_K": null}, "structure": {"cell": {"a": 7.579, "b": 4.347, "c": 8.188, "beta": 107.34}, "sites": [["Rb", "1a", 0, 0, 0], ["Rb", "1e", 0.5, 0.5, 0], ["Pb", "1f", 0, 0.5, 0.5], ["U", "1g", 0.5, 0, 0.5], ["Se", "2m", 0.2597, 0, 0.7024], ["Se", "2n", 0.2838, 0.5, 0.3012]], "relaxed_in": "r²SCAN+rVV10", "starting_structure": "a calculated one from the Alexandria database"}, "ground_state": {"method": "r²SCAN+rVV10", "program": "dft", "energy_above_hull_meV_per_atom": 0, "magnetic_order": "antiferromagnetic", "kind_of_order_is_decided_in_this_method": false}, "notes_on_the_results": {"notes": ["Because of the f moments of U, none of the figures below is given as a value.", "They are fitted to E = −Σ J e·e over pairs of unit vectors, so a positive J favours parallel spins. There are 5 couplings, out to 8.7 Å, which take in those of longer bonds. Of the couplings, 1 is too small to tell from none, and taken as none. The fit misses the energies by 0.03 meV per spin, where those energies span 10 meV per spin. The spins are U 2.0 μB, by the orders' net moments. Spin–orbit coupling is left out, and the functional describes the f moments of U badly, so what follows may be far from the truth.", "The chief couplings in meV, each with the first atom's number of such neighbours and how their spins lie: U–U +4.90 (2 at 4.35 Å, parallel), −0.14 (2 at 7.58 Å, opposed), +0.09 (2 at 8.69 Å, parallel), −0.08 (4 at 8.74 Å, opposed).", "All of one atom's couplings add up to: U +10.6 meV. In such a sum each counts as positive where it favours this order. In the model, parallel spins lie 0.58 meV per spin above this order, with the structure held.", "In the model this order is stable against every small turn, so no spiral, canting or other order lies lower.", "In a classical Monte Carlo (UppASD) it orders at 8.8 K, against 41 K in mean field. In one direction its order has next to no stiffness, since its layers or chains are hardly coupled or since couplings cancel, and a lone layer or chain of such spins never quite orders. So the Monte Carlo's figure is only an estimate: the temperature at which the order spreads across the finite sample that was simulated, or across one of its layers. Whether and where the real crystal orders would depend on its anisotropy and on quantum fluctuations, which are left out. The Curie–Weiss temperature is +36 K for these classical spins.", "Magnons, by UppASD's linear spin-wave theory without anisotropy: their band is 20 meV wide, and long waves travel at 1.7 km/s in the fastest direction. The long waves' speed in the slowest direction couldn't be settled.", "The remaining notes are on the crystal's structure and ground state.", "The magnetic order is undecided, since the lowest states are too close to rank with confidence."]}, "run_times": {"this_property": ["r²SCAN+rVV10 single point, 16 runs (spin-polarised): from 17 s (16 atoms, 45 k-points) to 63 s (32 atoms, 18 k-points) on 16 vCPUs (Intel Xeon), summing to 7.8 min.", "UppASD, classical Heisenberg Monte Carlo temperature scan with the model's ground state and spin waves (2 spins and 10 couplings per cell, supercells of some thousands of spins): 30 s on 16 vCPUs (Intel Xeon).", "Together these used 2.2 vCPU-hours."]}}